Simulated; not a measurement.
{"formula": "Ca2Ir4ZnAs3", "space_group": "P-4m2", "property": "optical response and colour of a metal", "method": {"name": "r²SCAN", "program": "dft", "known_error": "In our tests on 21 metals, its reflectance near 633 nm missed the measured one by 4 percentage points in the median, but by 19 to 28 in copper, TiN and AuAl₂, and in an earlier test by 38 in VN."}, "notes": ["The spectrum is that of independent particles, without local fields or spin–orbit coupling. The free electrons' damping isn't calculated, but taken as 0.1 eV. The transitions between bands are smeared by 0.1 eV, and their lifetimes, which would smooth peaks and dips, are left out.", "A reflectance is a flat surface's at normal incidence, and the colour is that of its mirror reflection in daylight. They and ε are means over polarisations. The film is free-standing and has that mean ε, and the sunlight is AM1.5G. The sphere is far smaller than the wavelength, and a value for a range is a mean over photon energy.", "The lowest plasmon is taken as the first energy at which ε₁ rises through zero with an ε₂ under 2, or under 5 if that zero is sharp. The strongest peak of energy loss can lie far higher. Over 8 eV ε₁ often grazes zero, so the plasmon can be many eV wide, and another zero could have counted. Its energy hasn't been tested against measurement."], "values": {"unscreened_plasma_energy_of_free_electrons_eV": 3.38, "least_unscreened_plasma_energy_over_polarisations_eV": 2.87, "polarisation_of_plasmon_and_onset": "across c", "lowest_plasmon_eV": 18.74, "interband_onset_eV": null, "reflectance_percent": {"450 nm": 47, "550 nm": 53, "633 nm": 56, "650 nm": 56}, "permittivity_at_633_nm": {"ε1": 0.2, "ε2": 21}, "interband_ε2": {"0.5 eV": 34, "0.75 eV": 33, "1 eV": 34, "1.25 eV": 31, "1.5 eV": 21, "2 eV": 21, "3 eV": 11, "5 eV": 6.0}, "colour_CIELAB": {"L*": 78, "a*": 0, "b*": 7, "C*": 7}, "sunlight_absorbed_by_an_opaque_piece_percent": 45, "daylight_through_a_10_nm_film_percent": 26, "width_of_hyperbolic_range_eV": 0.0, "absorption_of_a_small_sphere_in_water_um2_per_um3": {"400 to 700 nm": 18, "700 to 1350 nm": 4.9}, "mean_interband_ε2_from_800_to_2500_nm": 31}, "structure": {"cell": {"a": 4.156, "c": 10.247}, "sites": [["Ca", "2g", 0, 0.5, 0.2547], ["Ir", "1a", 0, 0, 0], ["Ir", "1b", 0.5, 0.5, 0], ["Ir", "2g", 0, 0.5, 0.6331], ["Zn", "1c", 0.5, 0.5, 0.5], ["As", "1d", 0, 0, 0.5], ["As", "2g", 0, 0.5, 0.8637]], "relaxed_in": "r²SCAN", "starting_structure": "a calculated one from the Alexandria database"}, "ground_state": {"method": "r²SCAN", "program": "dft", "energy_above_hull_meV_per_atom": 33, "magnetic_order": "none"}, "notes_on_the_results": {"notes": ["The free electrons' plasma energy is 3.38 eV (3.6 across c and 2.9 along c). The plasmon is given for light polarised across c, where the crystal conducts best. That polarisation's ε₁ first rises through zero at 0.69 eV, but with an ε₂ of 21 that is too damped to count as a plasmon. The lowest zero that is sharp, or has little loss, is the plasmon at 18.74 eV.", "For light polarised across c, the ε₂ of the transitions between bands is already over 1 at 0.3 eV, the lowest energy that is looked at, so no onset is given. A clear window, in which it stays under 1 just above the plasmon, is looked for only where the plasmon lies under 5 eV.", "At 633 nm, by axis, ε is 4.9 + 23i across c and −9.2 + 18i along c. Depending on the polarisation, it reflects 53% across c and 64% along c, a contrast of 11 points.", "The absorption of a small sphere of it in water has no strong, clear peak between 0.5 and 5 eV, but rises to 54 μm² per μm³ by 5 eV. The sphere's plasmon needs ε₁ near −3.5 and a small ε₂.", "From 1.14 eV to 2.65 eV, ε₁ is negative for one polarisation and positive for another, and that is the widest of several such stretches. But to count as hyperbolic it has to be larger in size than ε₂ in both, and no such range is 0.05 eV wide. Within that stretch it comes nearest at 1.59 eV, where ε is 12 + 18i across c and −18 + 23i along c."]}, "run_times": {"this_property": ["r²SCAN single point with independent-particle optics (10 atoms, 384 k-points, 192-point k-mesh for the optics, 158 bands, k·p interpolation between the k-points): 1.8 min on 4 vCPUs (AMD EPYC)."]}}